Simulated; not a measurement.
{"material": "Pb(111) on SnO₂(101) (rutile structure)", "family": "metal films on oxides and halides", "design": {"metal": "Pb(111)", "substrate": "SnO2(101)"}, "interface": "Pb(111) on SnO₂(101) (rutile structure)", "metal_structure": "fcc", "model": "A clean film on a clean face, at 0 K. It is strained to a common cell with at least six of its atoms to a layer, and never to a smaller one or a multiple of that, even where the two lattices match, so it usually meets the face at many different sites. The work of adhesion is the work to part them, or twice the metal's surface energy if that is less. The contact angle follows from it by the Young–Dupré equation.", "method": "r²SCAN+rVV10 with PAW at 450 eV, in the DFT code. The learned potential PET-MAD searched for the face's reconstruction and the film's placing, and DFT relaxed the lowest that it found, with the ceramic's lower half held and the film's outer layers rigid. There is no dipole correction. Each material's crystal and surface energy, and an insulator's band edges, were calculated once beforehand, and aren't among this design's timed runs.", "check_against_measurements": {"summary": "The work of adhesion was compared with published wetting, mostly read at second hand (Harding 1970, Ogino 1973, Li 1992, Gladkikh 2015, and others). Nearly all is of liquid drops, whose works were divided by 0.78, the median ratio of the liquids' measured tensions to the calculated surface energies. On 46 pairs, changes were 0.73 J/m² off, against 0.84 for predicting none, but changes of substrate alone were no better than predicting none, and Fe, Co and Ni on silica came out about 1 J/m² too low. So the least change is supported only for a change of metal. A single contact angle, fitted to all pairs, does better, at 0.60. Pairs that reacted in the laboratory were left out, though some are allowed here, such as Ti on MgO. The angle was not scored, and the height and the barrier are unchecked. Three pairs that were found later, on Y₂O₃ and BaTiO₃, were missed by 0.4 to 0.6 J/m², and leave those figures nearly as they are. Only 16 of the listed crystals were compared, so the rest are unchecked, as are films of Sb, Bi and compounds.", "properties": {"work of adhesion": {"bar": "missed, with an error in a change of 0.73 J/m² where at most 0.45 was allowed, and 73% of signs right where 80% were needed", "least_change_taken_as_resolved": "0.8 J/m²"}}, "failed": {"a work of adhesion's change between two substrates": "an error in a change of 0.68 J/m², against a bar of 0.45 and 0.60 for predicting no change"}}, "warnings": ["A barrier below about 1 eV may be no barrier at all, since r²SCAN's Fermi level stops near its own conduction edge, which lies up to 0.8 eV below HSE06's."], "caution": "Some of these results are doubtful; see the notes after them.", "work_of_adhesion_J_per_m2": 0.93, "work_to_part_J_per_m2": 1.0, "work_to_part_before_sides_relax_J_per_m2": 1.48, "work_to_part_by_PET_MAD_J_per_m2": 0.74, "given_back_as_sides_relax_J_per_m2": {"film": 0.18, "ceramic": 0.3}, "contact_angle_degrees": 0, "metal_surface_energy_J_per_m2": 0.47, "ceramic_surface_energy_mean_of_both_faces_J_per_m2": 1.94, "first_layer_above_highest_ceramic_atom_angstrom": 2.0, "first_layer_to_nearest_ceramic_atom": {"Pb–O": {"least_angstrom": 2.32, "mean_angstrom": 2.65, "film_atoms": 10, "film_atoms_near_the_least": 7, "near_means_within_angstrom": 0.35}, "Pb–Sn": {"least_angstrom": 3.09, "mean_angstrom": 3.42, "film_atoms": 10, "film_atoms_near_the_least": 6, "near_means_within_angstrom": 0.35}}, "in_the_top_angstrom_of_a_cell_of_the_bare_face": "2 O and 2 Sn", "area_angstrom2": 108.6, "film_principal_strains": [0.0439, -0.0207], "angle_as_laid_between_film_shortest_in_plane_bond_and_face_shortest_repeat_degrees": 19.0, "k_mesh": [3, 2, 1], "electron_barrier_with_HSE06_edges_eV": -0.22, "ceramic_HSE06_gap_on_its_mesh_eV": 2.92, "barrier_range_over_the_middle_atoms_eV": 0.36, "barrier_definition": "The bulk's HSE06 conduction edge, lined up on the electrostatic potential at the slab's middle atoms, less the slab's r²SCAN+rVV10 Fermi level. The range is the span of those atoms' line-ups. That span is between single sites of a thin, relaxed slab, and isn't the mean's error. In 173 test designs the innermost atoms alone moved the mean by at most about 0.25 eV.", "bulk_HSE06_and_r2SCAN_edges_seconds_on_16_CPUs": 33, "structure_relaxed_by_PET_MAD": {"cell_angstrom": [[0.0, -9.492, 0.0], [11.445, -4.746, 0.0], [0.0, 0.0, 31.666]], "elements": ["O", "O", "O", "O", "O", "O", "O", "O", "Sn", "Sn", "Sn", "Sn", "Sn", "Sn", "Sn", "Sn", "O", "O", "O", "O", "O", "O", "O", "O", "O", "O", "O", "O", "O", "O", "O", "O", "Sn", "Sn", "Sn", "Sn", "Sn", "Sn", "Sn", "Sn", "O", "O", "O", "O", "O", "O", "O", "O", "O", "O", "O", "O", "O", "O", "O", "O", "Sn", "Sn", "Sn", "Sn", "Sn", "Sn", "Sn", "Sn", "O", "O", "O", "O", "O", "O", "O", "O", "O", "O", "O", "O", "O", "O", "O", "O", "Sn", "Sn", "Sn", "Sn", "Sn", "Sn", "Sn", "Sn", "O", "O", "O", "O", "O", "O", "O", "O", "Pb", "Pb", "Pb", "Pb", "Pb", "Pb", "Pb", "Pb", "Pb", "Pb", "Pb", "Pb", "Pb", "Pb", "Pb", "Pb", "Pb", "Pb", "Pb", "Pb", "Pb", "Pb", "Pb", "Pb", "Pb", "Pb", "Pb", "Pb", "Pb", "Pb", "Pb", "Pb", "Pb", "Pb", "Pb", "Pb", "Pb", "Pb", "Pb", "Pb"], "positions_angstrom": [[0.983, -6.24, 5.5], [0.983, -1.494, 5.5], [6.706, -6.24, 5.5], [6.706, -10.986, 5.5], [3.845, -5.627, 5.5], [3.845, -10.373, 5.5], [9.567, -5.627, 5.5], [9.567, -10.373, 5.5], [5.083, -6.936, 6.372], [5.083, -2.191, 6.372], [10.806, -6.936, 6.372], [10.806, -11.682, 6.372], [2.222, -9.676, 6.372], [2.222, -4.93, 6.372], [7.944, -9.676, 6.372], [7.944, -4.93, 6.372], [3.373, -8.028, 7.063], [3.373, -3.282, 7.063], [9.096, -8.028, 7.063], [9.096, -12.774, 7.063], [0.512, -8.584, 7.063], [0.512, -3.838, 7.063], [6.234, -8.584, 7.063], [6.234, -3.838, 7.063], [4.89, -6.2, 8.25], [4.89, -10.946, 8.25], [10.613, -6.2, 8.25], [10.613, -10.946, 8.25], [2.029, -5.666, 8.251], [2.029, -0.92, 8.251], [7.751, -5.666, 8.251], [7.751, -10.412, 8.251], [3.218, -7.165, 8.975], [3.218, -2.419, 8.975], [8.941, -7.165, 8.975], [8.941, -11.911, 8.975], [0.357, -9.447, 8.975], [0.357, -4.701, 8.975], [6.079, -9.447, 8.975], [6.079, -4.701, 8.975], [4.428, -8.57, 9.797], [4.428, -3.824, 9.797], [10.15, -8.57, 9.797], [10.15, -13.316, 9.797], [1.566, -8.041, 9.797], [1.566, -3.295, 9.797], [7.289, -8.041, 9.797], [7.289, -3.295, 9.797], [0.267, -5.633, 10.854], [0.256, -0.92, 10.832], [5.978, -5.604, 10.874], [5.958, -10.382, 10.854], [3.136, -6.222, 10.86], [3.104, -1.508, 10.87], [8.822, -6.231, 10.833], [8.837, -10.962, 10.855], [1.464, -7.101, 11.634], [1.419, -2.381, 11.663], [7.14, -7.089, 11.609], [7.135, -11.827, 11.627], [4.265, -9.53, 11.641], [4.295, -4.73, 11.668], [10.04, -9.504, 11.631], [10.029, -4.802, 11.593], [5.519, -8.075, 12.415], [5.538, -3.304, 12.546], [11.201, -8.035, 12.507], [11.237, -12.83, 12.385], [2.656, -8.556, 12.516], [2.64, -3.825, 12.514], [8.363, -8.555, 12.384], [8.388, -3.791, 12.366], [1.228, -6.187, 13.493], [1.263, -1.417, 13.517], [7.029, -6.258, 13.559], [7.101, -10.989, 13.568], [4.173, -5.689, 13.538], [4.212, -10.391, 13.555], [9.815, -5.673, 13.481], [9.856, -10.391, 13.561], [5.3, -7.246, 14.238], [5.378, -2.424, 14.428], [11.028, -7.134, 14.376], [10.982, -11.963, 14.167], [2.495, -9.486, 14.362], [2.454, -4.723, 14.359], [8.139, -9.352, 14.203], [8.159, -4.636, 14.156], [3.716, -7.982, 15.244], [3.778, -3.408, 15.262], [9.367, -8.102, 15.205], [9.52, -12.936, 15.184], [0.888, -8.326, 15.247], [0.833, -3.797, 15.22], [6.55, -8.58, 15.201], [6.671, -3.936, 15.263], [4.068, -13.38, 17.592], [2.775, -10.475, 17.272], [2.254, -16.273, 16.697], [0.649, -13.097, 17.551], [7.418, -13.588, 17.573], [6.063, -10.263, 17.027], [5.412, -16.515, 17.85], [10.919, -14.459, 16.754], [9.53, -20.406, 17.642], [8.732, -17.105, 17.462], [3.529, -15.319, 20.453], [2.4, -11.931, 20.452], [1.243, -8.478, 19.362], [0.085, -14.827, 20.423], [7.065, -15.661, 20.491], [5.893, -12.329, 20.414], [4.6, -18.654, 20.22], [10.502, -16.153, 20.343], [9.36, -12.826, 20.412], [8.122, -19.019, 20.381], [3.096, -17.18, 23.306], [1.951, -13.857, 23.306], [0.807, -10.535, 23.306], [-0.338, -7.213, 23.306], [6.529, -17.654, 23.306], [5.385, -14.332, 23.306], [4.24, -11.01, 23.306], [9.963, -18.129, 23.306], [8.818, -14.807, 23.306], [7.674, -11.484, 23.306], [3.859, -13.066, 26.166], [2.714, -9.744, 26.166], [1.57, -15.914, 26.166], [0.425, -12.592, 26.166], [7.292, -13.541, 26.166], [6.148, -10.219, 26.166], [5.003, -16.389, 26.166], [10.726, -14.016, 26.166], [9.581, -20.185, 26.166], [8.437, -16.863, 26.166]]}, "structure_relaxed_by_DFT": {"cell_angstrom": [[0.0, -9.492, 0.0], [11.445, -4.746, 0.0], [0.0, 0.0, 31.666]], "elements": ["O", "O", "O", "O", "O", "O", "O", "O", "Sn", "Sn", "Sn", "Sn", "Sn", "Sn", "Sn", "Sn", "O", "O", "O", "O", "O", "O", "O", "O", "O", "O", "O", "O", "O", "O", "O", "O", "Sn", "Sn", "Sn", "Sn", "Sn", "Sn", "Sn", "Sn", "O", "O", "O", "O", "O", "O", "O", "O", "O", "O", "O", "O", "O", "O", "O", "O", "Sn", "Sn", "Sn", "Sn", "Sn", "Sn", "Sn", "Sn", "O", "O", "O", "O", "O", "O", "O", "O", "O", "O", "O", "O", "O", "O", "O", "O", "Sn", "Sn", "Sn", "Sn", "Sn", "Sn", "Sn", "Sn", "O", "O", "O", "O", "O", "O", "O", "O", "Pb", "Pb", "Pb", "Pb", "Pb", "Pb", "Pb", "Pb", "Pb", "Pb", "Pb", "Pb", "Pb", "Pb", "Pb", "Pb", "Pb", "Pb", "Pb", "Pb", "Pb", "Pb", "Pb", "Pb", "Pb", "Pb", "Pb", "Pb", "Pb", "Pb", "Pb", "Pb", "Pb", "Pb", "Pb", "Pb", "Pb", "Pb", "Pb", "Pb"], "positions_angstrom": [[0.983, -6.24, 5.5], [0.983, -1.494, 5.5], [6.706, -6.24, 5.5], [6.706, -10.986, 5.5], [3.845, -5.627, 5.5], [3.845, -10.373, 5.5], [9.567, -5.627, 5.5], [9.567, -10.373, 5.5], [5.083, -6.936, 6.372], [5.083, -2.191, 6.372], [10.806, -6.936, 6.372], [10.806, -11.682, 6.372], [2.222, -9.676, 6.372], [2.222, -4.93, 6.372], [7.944, -9.676, 6.372], [7.944, -4.93, 6.372], [3.373, -8.028, 7.063], [3.373, -3.282, 7.063], [9.096, -8.028, 7.063], [9.096, -12.774, 7.063], [0.512, -8.584, 7.063], [0.512, -3.838, 7.063], [6.234, -8.584, 7.063], [6.234, -3.838, 7.063], [4.89, -6.2, 8.25], [4.89, -10.946, 8.25], [10.613, -6.2, 8.25], [10.613, -10.946, 8.25], [2.029, -5.666, 8.251], [2.029, -0.92, 8.251], [7.751, -5.666, 8.251], [7.751, -10.412, 8.251], [3.218, -7.165, 8.975], [3.218, -2.419, 8.975], [8.941, -7.165, 8.975], [8.941, -11.911, 8.975], [0.357, -9.447, 8.975], [0.357, -4.701, 8.975], [6.079, -9.447, 8.975], [6.079, -4.701, 8.975], [4.428, -8.57, 9.797], [4.428, -3.824, 9.797], [10.15, -8.57, 9.797], [10.15, -13.316, 9.797], [1.566, -8.041, 9.797], [1.566, -3.295, 9.797], [7.289, -8.041, 9.797], [7.289, -3.295, 9.797], [0.261, -5.652, 10.832], [0.258, -0.915, 10.818], [5.982, -5.626, 10.851], [5.964, -10.383, 10.841], [3.131, -6.22, 10.842], [3.111, -1.485, 10.844], [8.827, -6.227, 10.827], [8.838, -10.964, 10.836], [1.465, -7.107, 11.645], [1.438, -2.363, 11.655], [7.15, -7.098, 11.631], [7.144, -11.83, 11.632], [4.278, -9.518, 11.657], [4.306, -4.746, 11.664], [10.04, -9.516, 11.632], [10.033, -4.792, 11.606], [5.507, -8.057, 12.442], [5.522, -3.298, 12.501], [11.207, -8.034, 12.449], [11.227, -12.82, 12.405], [2.639, -8.57, 12.501], [2.635, -3.827, 12.471], [8.357, -8.574, 12.396], [8.373, -3.808, 12.378], [1.247, -6.191, 13.484], [1.264, -1.415, 13.502], [7.046, -6.251, 13.552], [7.092, -10.986, 13.532], [4.174, -5.686, 13.515], [4.191, -10.402, 13.532], [9.848, -5.671, 13.477], [9.876, -10.399, 13.535], [5.315, -7.209, 14.282], [5.369, -2.414, 14.379], [11.033, -7.151, 14.303], [11.001, -11.95, 14.207], [2.485, -9.474, 14.376], [2.455, -4.725, 14.316], [8.164, -9.398, 14.228], [8.182, -4.657, 14.182], [3.694, -7.981, 15.218], [3.758, -3.388, 15.176], [9.382, -8.048, 15.123], [9.508, -12.929, 15.174], [0.88, -8.344, 15.259], [0.813, -3.819, 15.126], [6.557, -8.604, 15.174], [6.64, -3.9, 15.187], [4.04, -13.348, 17.455], [2.73, -10.438, 17.298], [2.264, -16.35, 16.819], [0.661, -13.035, 17.421], [7.412, -13.534, 17.456], [6.074, -10.199, 17.011], [5.526, -16.281, 17.589], [10.898, -14.415, 16.898], [9.411, -20.285, 17.38], [8.727, -16.931, 17.309], [3.544, -15.304, 20.298], [2.408, -11.888, 20.402], [1.326, -8.725, 19.66], [0.143, -14.799, 20.286], [7.027, -15.685, 20.359], [5.853, -12.349, 20.285], [4.792, -18.531, 20.038], [10.423, -16.14, 20.26], [9.352, -12.761, 20.231], [8.257, -18.963, 20.208], [3.113, -17.173, 23.03], [1.969, -13.851, 23.03], [0.824, -10.528, 23.03], [-0.32, -7.206, 23.03], [6.547, -17.647, 23.03], [5.402, -14.325, 23.03], [4.258, -11.003, 23.03], [9.98, -18.122, 23.03], [8.836, -14.8, 23.03], [7.691, -11.478, 23.03], [3.876, -13.06, 25.89], [2.732, -9.738, 25.89], [1.587, -15.907, 25.89], [0.443, -12.585, 25.89], [7.31, -13.534, 25.89], [6.165, -10.212, 25.89], [5.021, -16.382, 25.89], [10.743, -14.009, 25.89], [9.599, -20.179, 25.89], [8.454, -16.856, 25.89]]}, "work_of_adhesion_is_capped": "The calculated work to part is larger than the metal's own work of cohesion, so the work of adhesion is the latter. The work to part is the interface's, and a margin of under about 0.1 J/m² doesn't settle which would break first.", "notes_on_the_results": {"known_limit": "The size of a negative barrier is unsure. Such a value says only that this method finds no barrier, with r²SCAN+rVV10's Fermi level above even HSE06's bulk conduction edge. Electrons can then enter the ceramic and bend its bands over 1 to 3 nm, so the value depends on the depth at which it's read, which here is the middle of a thin slab. On TiO₂ and titanates, and less so on NaTaO₃ and WO₃, a negative value may come more from the line-up than from bending, as it depends on which atoms place the edge. Which atoms place the edge correctly wasn't established."}, "run_times": ["search of a film's placings with PET-MAD (136 atoms): 171 s on 16 vCPUs (Intel Xeon).", "r²SCAN+rVV10 relaxation of a slab, 5 runs (40 to 136 atoms): 74 to 572 s each on 16 vCPUs (AMD EPYC, Intel Xeon).", "r²SCAN+rVV10 levels of a slab (136 atoms): 90 s on 16 vCPUs (AMD EPYC)."]}